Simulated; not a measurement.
{"formula": "Tl2CdSnSe4", "space_group": "I-42m", "property": "an insulator's quasiparticle gap, as photoemission measures it", "method": {"name": "G₀W₀, starting from the crystal as relaxed in r²SCAN+rVV10", "program": "dft", "settings": {"start": "r²SCAN"}, "as_run": ["G₀W₀ from r²SCAN, by the DFT code, on the structure that r²SCAN+rVV10 relaxed in the DFT code, with the screening's full dependence on frequency and without spin–orbit coupling or phonons."], "by_quantity": ["band gap, least direct gap: G₀W₀ from r²SCAN"], "in_general": "One step of many-body perturbation theory corrects a starting functional's band edges for screened exchange and correlation. Excitons, phonons and spin–orbit coupling, which usually lower absorption edges, are left out. Started from r²SCAN it averaged 0.1 eV above 24 simple solids' measured gaps, and started from HSE06 0.3, scattering by 0.2. From r²SCAN, shallow filled d levels left gaps too narrow, by 1.4 eV in CuCl and 0.5 in ZnO, probably partly because our basis is incomplete. The DFT code calculates the quasiparticle levels. Our own scripts extrapolate them in plane waves and k-points, interpolate the corrections onto the crystal's denser bands, and for heavy atoms may estimate spin–orbit coupling from its effect in r²SCAN."}, "notes": ["G₀W₀ from r²SCAN, by the DFT code, on the structure that r²SCAN+rVV10 relaxed in the DFT code, with the screening's full dependence on frequency and without spin–orbit coupling or phonons."], "structure": {"cell": {"a": 8.045, "c": 6.885}, "sites": [["Tl", "4c", 0, 0.5, 0], ["Cd", "2a", 0, 0, 0], ["Sn", "2b", 0, 0, 0.5], ["Se", "8i", 0.1739, 0.1739, 0.2655]], "relaxed_in": "r²SCAN+rVV10", "starting_structure": "a calculated one, made by putting other elements into a structure from the Materials Project or the Crystallography Open Database and relaxing it with the learned potential PET-OMat"}, "values": {"band_gap_by_G₀W₀_from_r²SCAN_in_eV": 1.56, "least_direct_gap_by_G₀W₀_from_r²SCAN_in_eV": 1.56, "excess_of_the_least_direct_gap_over_the_band_gap_by_G₀W₀_from_r²SCAN_in_eV": 0}, "notes_on_the_results": {"notes": ["Band gap by G₀W₀: 1.56 eV, direct, at the zone-boundary point k = (1, 0, 0). Here k is in the reciprocal axes of the conventional cell.", "In r²SCAN without rVV10, G₀W₀'s two edge states lie 0.96 eV apart. With bare exact exchange in place of r²SCAN's exchange and correlation they would lie 5.5 eV apart, so screening takes back 4.0 eV. The quasiparticles' weights Z are 0.77 at the top and 0.81 at the bottom.", "Convergence: 64 k-points, with the screening and the empty bands cut off at 100 eV, give an unconverged 1.33 eV. Extrapolating the mesh, from 32 and 64 points, changes that by −0.02 eV. Extrapolating the basis, by runs with harder PAW files and cutoffs of up to 260 eV on a coarser mesh, and by a remainder that is fitted to higher cutoffs in small cells, changes it by +0.25 eV. The numerical error is about ±0.06 eV, mostly from the basis.", "Spin–orbit coupling narrows r²SCAN's gap by 0.23 eV, and with its effect on each edge G₀W₀ would give about 1.33 eV."], "on_the_method": {"caveats": ["The numerical error is about ±0.06 eV, mostly from the basis."], "uncertainty_of_the_calculation": {"band gap": "0.06 eV"}}}, "run_times": {"this_calculation": ["G₀W₀@r²SCAN quasiparticle energies with their ground state, 4 runs (8 atoms): from 17 s (4 k-points, 568 bands, 100 eV screening cutoff) to 64 s (32 k-points, 568 bands, 100 eV screening cutoff) on 4 vCPUs (AMD EPYC), summing to 2.9 min.", "G₀W₀@r²SCAN quasiparticle energies with their ground state, 2 runs (8 atoms): 55 s (4×4×4 k-mesh, 568 bands, 100 eV screening cutoff) and 79 s (4 k-points, 2,195 bands, 260 eV screening cutoff) on 16 vCPUs (AMD EPYC).", "r²SCAN single point, 2 runs (8 atoms): 10 s (45 k-points) and 12 s (192 k-points) on 4 vCPUs (AMD EPYC).", "r²SCAN single point with band energies, 2 runs (8 atoms, 5×5×5 k-mesh): 12 s (bands at 3 k-points) and 16 s (bands at 59 k-points) on 4 vCPUs (AMD EPYC).", "r²SCAN+SOC single point with band energies (8 atoms, 4×4×4 k-mesh, with a search for the band edges over many further k-points): 25 s on 16 vCPUs (AMD EPYC).", "Together these used 57 vCPU-minutes."]}}